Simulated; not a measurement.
{"formula": "La6RuZn5", "space_group": "Immm", "property": "electric field gradients and quadrupole couplings", "method": {"name": "r²SCAN", "program": "dft", "known_error": "In our tests on 74 crystals, 83 quadrupole couplings of various elements lay typically 10% from the measured ones, and within 25% four times in five, though small ones can be far off."}, "notes": ["The gradients are for atoms at rest. Vzz is the tensor's principal value of largest size. A coupling is the size of eQVzz/h, for the isotope's tabulated quadrupole moment Q (Stone, IAEA, INDC(NDS)-0833, 2021). A site's number counts its element's sites in the structure's order."], "caution": "Some of these results are doubtful; see the notes after them.", "values": {"sites": {"La1": {"Vzz_1e21_V_per_m2": 3.49, "asymmetry": 0.89, "Vzz_axis": "along c", "isotope": "139La", "quadrupole_coupling_size_MHz": 17.4, "highest_NQR_line_MHz": 3.41}, "La2": {"Vzz_1e21_V_per_m2": -1.75, "asymmetry": 0.64, "Vzz_axis": "at 23° to its shortest bond (to Ru)", "isotope": "139La", "quadrupole_coupling_size_MHz": 8.71, "highest_NQR_line_MHz": 1.79}, "Ru": {"Vzz_1e21_V_per_m2": 3.72, "asymmetry": 0.56, "isotope": "101Ru", "quadrupole_coupling_size_MHz": 41.4, "highest_NQR_line_MHz": 11.8}, "Zn1": {"Vzz_1e21_V_per_m2": 1.48, "asymmetry": 0.63, "isotope": "67Zn", "quadrupole_coupling_size_MHz": 4.38, "highest_NQR_line_MHz": 1.23}, "Zn2": {"Vzz_1e21_V_per_m2": 0.62, "asymmetry": 0.66, "isotope": "67Zn", "quadrupole_coupling_size_MHz": 1.84, "highest_NQR_line_MHz": 0.514}, "Zn3": {"Vzz_1e21_V_per_m2": -0.67, "asymmetry": 0.37, "isotope": "67Zn", "quadrupole_coupling_size_MHz": 1.96, "highest_NQR_line_MHz": 0.574}}}, "structure": {"cell": {"a": 5.265, "b": 7.452, "c": 15.712}, "sites": [["La", "4g", 0, 0.2366, 0], ["La", "8l", 0, 0.2614, 0.3431], ["Ru", "2b", 0, 0.5, 0.5], ["Zn", "2c", 0.5, 0.5, 0], ["Zn", "4i", 0, 0, 0.1823], ["Zn", "4j", 0.5, 0, 0.3288]], "relaxed_in": "r²SCAN", "starting_structure": "a calculated one from the Alexandria database"}, "ground_state": {"method": "r²SCAN", "program": "dft", "energy_above_hull_meV_per_atom": 30, "magnetic_order": "none"}, "notes_on_the_results": {"notes": ["At Ru, Zn1, Zn2 and Zn3, a coarser mesh of k-points may change the gradient by up to a quarter, or by 0.04 × 10²¹ V/m² where it is small.", "Where the asymmetry is near 1, Vzz's sign and axis say little."]}, "run_times": {"this_property": ["r²SCAN single point with electric field gradients, 2 runs (12 atoms): 15 s (320 k-points) and 22 s (576 k-points) on 16 vCPUs (AMD EPYC)."]}}